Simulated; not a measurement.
{"formula": "Pd6InAl", "space_group": "P4/mmm", "property": "orbital make-up of the electronic states", "method": {"name": "r²SCAN, with Löwdin's projections of the states", "program": "our DFT code", "known_error": "In our tests on 61 crystals, our DFT code and VASP agreed within 0.05 eV on a centre and 1 point on a share nine times in ten, but another choice of orbitals often changes a share by 10 to 60% of itself, and typically moves a centre by 0.1 eV, or by 0.3 for an early metal's d and 0.7 for a metal's p."}, "notes": ["Our DFT code projects the states on free atoms' orbitals, made orthogonal by Löwdin's method, and our own script averages over energy, so counts and shares are approximate.", "A shell's centre is the mean energy of the middle 80% of its filled states, over all its element's atoms, and its marks are the means around their 10% and 90% points. Its count includes its share of the bonds, so a formally empty shell has one too.", "Energies are from the Fermi level, and states are counted down to −12 eV, or −17 for In 5s, In 5p and Al 3p. A shell may have gaps between its marks, so its centre is a mean and needn't be a level. Weight in a distant band can pull a mark far out, and the centre too.", "Densities of states are of both spins, and are converged to about 5%, except beside narrow peaks and in dips. Those at the Fermi level are averaged over about 0.1 eV, so beside a steep edge they take in its tail.", "The rest of the states lies in shells that aren't named, such as most elements' outer s, or in no orbital, as between the atoms. Most metals' empty p shells aren't projected on, so their neighbours' counts and shares take in part of that weight.", "These states are calculated without spin–orbit coupling, which would split In 5p."], "values": {"filled_shells": {"Pd 4d": {"electrons_per_atom": 9.3, "centre_eV": -2.67, "lower_mark_eV": -4.6, "upper_mark_eV": -0.8}, "In 5s": {"electrons_per_atom": 1.1, "centre_eV": -5.9, "lower_mark_eV": -7.9, "upper_mark_eV": -0.6}, "In 5p": {"electrons_per_atom": 1.9, "centre_eV": -3.64, "lower_mark_eV": -5.8, "upper_mark_eV": -1.2}, "Al 3p": {"electrons_per_atom": 1.9, "centre_eV": -3.89, "lower_mark_eV": -5.7, "upper_mark_eV": -1.3}}, "states_at_the_fermi_level_per_eV_per_atom": 0.74, "mean_states_per_eV_per_atom_in_ranges_from_the_fermi_level": {"−1.5 to 0 eV": 1.21, "−0.3 to 0 eV": 0.99, "0 to 0.3 eV": 0.51, "0 to 1.5 eV": 0.24}, "shares_at_the_fermi_level_percent": {"Pd 4d": 78, "In 5s": 3, "In 5p": 3, "Al 3p": 2, "the rest": 14}, "states_at_the_fermi_level_per_eV_per_atom_of_its_element": {"Pd 4d": 0.77, "In 5s": 0.19, "In 5p": 0.15, "Al 3p": 0.14}}, "structure": {"cell": {"a": 3.944, "c": 7.844}, "sites": [["Pd", "1a", 0, 0, 0], ["Pd", "1b", 0, 0, 0.5], ["Pd", "4i", 0, 0.5, 0.2621], ["In", "1c", 0.5, 0.5, 0], ["Al", "1d", 0.5, 0.5, 0.5]], "relaxed_in": "r²SCAN", "starting_structure": "a calculated one from the Alexandria database"}, "ground_state": {"method": "r²SCAN", "program": "our DFT code", "energy_above_hull_meV_per_atom": 41, "magnetic_order": "none"}, "notes_on_the_results": {"notes": ["Within 1.5 eV of the Fermi level the density of states, per eV and atom and averaged over about 0.1 eV, is highest (2.13) at the lower end of that range. Within 1.5 eV of the Fermi level it is lowest (0.14) at +1.20 eV."]}, "run_times": {"this_property": ["Our DFT code, r²SCAN single point with density of states (8 atoms, 405 k-points, 2,601-point k-mesh for the density of states): 12 s on 16 vCPUs (AMD EPYC)."]}}